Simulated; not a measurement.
{"formula": "CsTi3Bi5", "space_group": "P6/mmm", "property": "the elastic constants, and the bulk, shear and Young's moduli", "method": {"name": "small strains, starting from the crystal as relaxed in BEEF-vdW", "program": "VASP 6.6.1", "run_in": "BEEF-vdW", "as_run": ["VASP strained the relaxed crystal, in BEEF-vdW."], "by_quantity": ["bulk modulus: BEEF-vdW, Hill's mean"], "in_general": "The cell is strained slightly along each independent direction, its atoms are relaxed, and the elastic constants are read from the stresses, in the ground state's own method and magnetic order. The moduli are Hill's means for a dense polycrystal at 0 K. They say how a perfect crystal gives at first, and nothing of when it yields or breaks. Our DFT code, VASP or ABINIT gives the forces and stresses, and our own scripts fit the constants to them. Outside our DFT code they also relax the atoms, and they correct VASP's stress for its cutoff."}, "notes": ["VASP strained the relaxed crystal, in BEEF-vdW."], "caution": "Some of these results are doubtful; see the notes after them.", "structure": {"cell": {"a": 5.862, "c": 10.003}, "sites": [["Cs", "1a", 0, 0, 0], ["Ti", "3g", 0.5, 0, 0.5], ["Bi", "1b", 0, 0, 0.5], ["Bi", "4h", "1/3", "2/3", 0.2539]], "relaxed_in": "BEEF-vdW", "starting_structure": "a calculated one from the Open Quantum Materials Database"}, "values": {"bulk_modulus_in_GPa": 22, "shear_modulus_in_GPa": 13, "Young's_modulus_in_GPa": 34}, "notes_on_the_results": {"notes": ["Elastic constants in GPa (atoms relaxed under strains of about 2%, x along a and y in the plane of a and b): C₁₁ = 72.9, C₁₂ = 30.0, C₁₃ = 9.7, C₃₃ = 16.5, C₄₄ = 8.8.", "A polycrystal, by Hill's mean: bulk modulus 22.3 GPa, shear modulus 13.4 GPa, Young's modulus 33.5 GPa, Poisson's ratio 0.25. The crystal is so anisotropic that the mean is only a rough guide, since Reuss's and Voigt's bounds put the bulk modulus between 15.6 and 29.0 GPa.", "A strain moves atoms by up to 0.06 Å, so a constant may depend on the strain's size."]}, "run_times": {"this_calculation": ["The learned potential PET-OMat, finite-difference Hessian to precondition DFT's relaxation, 5 runs (9 atoms): 7 to 12 s each on 4 vCPUs (Intel Xeon), summing to 41 s.", "VASP, BEEF-vdW relaxation in a fixed cell for the elastic constants, 5 runs (9 atoms, 600 k-points): from 14 min (2 steps) to 42 min (3 steps) on 16 vCPUs, summing to 2.3 h.", "VASP, BEEF-vdW single point for the elastic constants (9 atoms, 600 k-points): 6.9 min on 16 vCPUs (AMD EPYC).", "Together these used 39 vCPU-hours."]}}